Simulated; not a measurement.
{"formula": "Sr8P5Br", "space_group": "I-4", "property": "effective masses", "method": {"name": "r²SCAN+rVV10 without spin–orbit coupling or phonons, as the bare bands' conductivity masses, averaged over each edge's carriers at 300 K", "program": "The DFT code and BoltzTraP2 26.3.1", "known_error": "In our tests against HSE06 with spin–orbit coupling, r²SCAN's mean masses were 8% off for the electrons of 12 semiconductors and 13% off for the holes of nine, which were mostly too light."}, "notes": ["A carrier's mass is the harmonic mean over directions.", "The distance to the next band is the least at one k-point, among the states within 0.1 eV of the edge.", "Spin–orbit coupling splits a degenerate valence top, and can make the holes' density-of-states mass lighter.", "The remaining notes are on the crystal's structure and ground state.", "The gap in r²SCAN+rVV10 is typically 20 to 30% too narrow, by our tests."], "values": {"electron_mass_mₑ": 0.64, "electron_masses_by_direction_mₑ": {"in the ab plane": 1.9, "along c": 0.28}, "electron_density_of_states_mass_mₑ": 0.91, "effective_density_of_conduction_states_at_300_K_per_cm3": 2.2e+19, "conduction_bottom_at": "Γ", "distance_to_the_next_conduction_band_eV": 0.1, "hole_mass_mₑ": 1.0, "hole_masses_by_direction_mₑ": {"in the ab plane": 0.93, "along c": 1.2}, "hole_density_of_states_mass_mₑ": 1.7, "effective_density_of_valence_states_at_300_K_per_cm3": 5.4e+19, "valence_top_at": "Γ", "distance_to_the_next_valence_band_eV": 0.0}, "structure": {"cell": {"a": 9.292, "c": 9.235}, "sites": [["Sr", "8g", 0.0681, 0.3091, 0.9311], ["Sr", "8g", 0.0741, 0.1686, 0.3088], ["P", "2a", 0, 0, 0], ["P", "8g", 0.1335, 0.2473, 0.6207], ["Br", "2c", 0, 0.5, 0.25]], "relaxed_in": "r²SCAN+rVV10", "starting_structure": "a calculated one from the Alexandria database"}, "ground_state": {"method": "r²SCAN+rVV10", "program": "dft", "energy_above_hull_meV_per_atom": 0, "magnetic_order": "none"}, "notes_on_the_results": {"notes": ["Two bands meet at the valence top, to within 5 meV."]}, "run_times": {"this_property": ["r²SCAN+rVV10 single point with band energies (14 atoms, 3×3×3 k-mesh, bands at 21 k-points): 11 s on 4 vCPUs (AMD EPYC).", "r²SCAN+rVV10 single point with band energies, 5 runs (14 atoms, 3×3×3 k-mesh): from 21 s (bands at 261 k-points) to 56 s (bands at 320 k-points) on 16 vCPUs, summing to 2.6 min.", "BoltzTraP2, band interpolation and Boltzmann transport (14 atoms, 8 bands, 519 irreducible k-points): 11 s on 4 vCPUs (Intel Xeon).", "Together these used 43 vCPU-minutes."]}}